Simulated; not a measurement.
{"formula": "Dy2Ni12P7", "space_group": "P-6", "property": "Bader charges", "method": {"name": "r²SCAN, with Bader's analysis of the density", "program": "our DFT code", "known_error": "In our tests on ten compounds of lanthanides with 4f in the core, our DFT code's charge on the lanthanide was 0.03 to 0.08 e higher than VASP's, and no other element's differed by more."}, "notes": ["Sites are numbered by element in the order of the structure's list, and are given only where an element's atoms differ by 0.05 e or more.", "A Bader charge is not an oxidation state: in a salt it's usually smaller, and in an alloy it also counts how the atoms share the space.", "Our own script averages the atoms' charges, and gives any maximum of the density on a bond between two like atoms of a non-metal or metalloid to those atoms.", "Electrons between the atoms, as in an electride, count as an atom's unless the density has a maximum there.", "The remaining notes are on the crystal's structure and ground state.", "Dy is calculated as trivalent, with its 4f electrons held in the core, so their moment and levels are left out. Its PAW file is pslibrary's, regenerated with an added f projector that was set by agreement with VASP."], "values": {"mean_charges_e": {"Dy": 1.62, "Ni": 0.1, "P": -0.64}, "charges_of_unlike_sites_e": {"Ni1": 0.01, "Ni2": 0.08, "Ni3": 0.01, "Ni4": 0.31, "P1": -0.37, "P2": -0.67, "P3": -0.7}, "mean_basin_volumes_Å3": {"Dy": 14.3, "Ni": 10.5, "P": 14.3}}, "structure": {"cell": {"a": 8.97, "c": 3.666}, "sites": [["Dy", "1a", 0, 0, 0], ["Dy", "1d", "1/3", "2/3", 0.5], ["Ni", "3j", 0.0999, 0.3947, 0], ["Ni", "3j", 0.3927, 0.2108, 0], ["Ni", "3k", 0.0477, 0.764, 0.5], ["Ni", "3k", 0.5462, 0.1192, 0.5], ["P", "1e", "2/3", "1/3", 0], ["P", "3j", 0.0738, 0.6293, 0], ["P", "3k", 0.2629, 0.0385, 0.5]], "relaxed_in": "r²SCAN", "starting_structure": "a calculated one from the Materials Project"}, "ground_state": {"method": "r²SCAN", "program": "our DFT code", "energy_above_hull_meV_per_atom": 0, "magnetic_order_without_4f_moments": "none"}, "run_times": {"this_property": ["Our DFT code, r²SCAN single point with Bader charges (21 atoms, 504 k-points): 72 s on 16 vCPUs (AMD EPYC)."]}}